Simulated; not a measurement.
{"formula": "K2Zn2SbAs", "space_group": "P-6m2", "property": "electric field gradients and quadrupole couplings", "method": {"name": "r²SCAN+rVV10", "program": "dft", "known_error": "In our tests on 74 crystals, 83 quadrupole couplings of various elements lay typically 10% from the measured ones, and within 25% four times in five, though small ones can be far off."}, "notes": ["The gradients are for atoms at rest. Vzz is the tensor's principal value of largest size. A coupling is the size of eQVzz/h, for the isotope's tabulated quadrupole moment Q (Stone, IAEA, INDC(NDS)-0833, 2021). A site's number counts its element's sites in the structure's order.", "Spin–orbit coupling is left out, which can move the gradients at and beside Sb. In our tests it moved some heavy elements' by next to nothing, and Bi's in Bi₂Se₃ by over half."], "caution": "The crystal's structure or ground state is in some doubt; see the notes after the results.", "values": {"sites": {"K": {"Vzz_1e21_V_per_m2": -0.89, "asymmetry": 0.0, "isotope": "39K", "quadrupole_coupling_size_MHz": 1.3, "highest_NQR_line_MHz": 0.651}, "Zn1": {"Vzz_1e21_V_per_m2": 10.7, "asymmetry": 0.0, "isotope": "67Zn", "quadrupole_coupling_size_MHz": 31.6, "highest_NQR_line_MHz": 9.48}, "Zn2": {"Vzz_1e21_V_per_m2": 12.7, "asymmetry": 0.0, "isotope": "67Zn", "quadrupole_coupling_size_MHz": 37.5, "highest_NQR_line_MHz": 11.3}, "Sb": {"Vzz_1e21_V_per_m2": -4.07, "asymmetry": 0.0, "isotope": "121Sb", "quadrupole_coupling_size_MHz": 53.5, "highest_NQR_line_MHz": 16.0}, "As": {"Vzz_1e21_V_per_m2": -11.6, "asymmetry": 0.0, "Vzz_axis": "along c", "isotope": "75As", "quadrupole_coupling_size_MHz": 87.1, "highest_NQR_line_MHz": 43.6}}}, "structure": {"cell": {"a": 4.369, "c": 10.223}, "sites": [["K", "2g", 0, 0, 0.2417], ["Zn", "1c", "1/3", "2/3", 0], ["Zn", "1f", "2/3", "1/3", 0.5], ["Sb", "1d", "1/3", "2/3", 0.5], ["As", "1e", "2/3", "1/3", 0]], "relaxed_in": "r²SCAN+rVV10", "starting_structure": "a calculated one from the Open Quantum Materials Database"}, "ground_state": {"method": "r²SCAN+rVV10", "program": "dft", "energy_above_hull_meV_per_atom": 28, "magnetic_order": "none"}, "notes_on_the_results": {"notes": ["By Löwdin's projections, As's p orbital along the axis of Vzz holds 1.70 electrons, and the two across it 1.48 each on average. These counts move charge from anions to cations, so they compare only between sites with like neighbours, and to about 0.03 electron. In our tests such counts followed large changes of a gradient, but not always those of about 10%.", "The remaining notes are on the crystal's structure and ground state.", "In r²SCAN+rVV10, a gap as narrow as this crystal's is often half the real one, or less."]}, "run_times": {"this_property": ["r²SCAN+rVV10 single point with electric field gradients (6 atoms, 2,888 k-points): 15 s on 16 vCPUs (Intel Xeon).", "r²SCAN+rVV10 single point with electric field gradients (6 atoms, 1,575 k-points): 43 s on 4 vCPUs (Intel Xeon).", "r²SCAN+rVV10 single point (6 atoms, 605 k-points): 35 s on 4 vCPUs (Intel Xeon).", "Together these used 9.2 vCPU-minutes."]}}